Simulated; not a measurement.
{"formula": "Ba2SrBiO6", "space_group": "P2_1/c", "property": "magnetic moments under pressure", "method": {"name": "r²SCAN, from cells of slightly less and more volume with the shape and atoms relaxed, at 0 K", "program": "dft", "known_error": "In our tests of r²SCAN on three strongly magnetic metals, the net moment's fall with pressure was within 12% of the measured one in two of them, but three times too small in YFe₂, and in 29 crystals whose d ln m/d ln V was 1 or more, another meta-GGA found no magnetic order in half, and typically differed by a factor of two in the rest."}, "notes": ["The values leave out spin–orbit coupling.", "The remaining notes are on the crystal's structure and ground state.", "r²SCAN can give a metal moments that are too large, or that the real one lacks, and can choose the wrong order."], "caution": "The crystal's structure or ground state is in some doubt; see the notes after the results.", "values": {"log_moment_slope_with_log_volume": 0.2, "hydrostatic_bulk_modulus_GPa": 90.9}, "structure": {"cell": {"a": 6.223, "b": 6.305, "c": 10.778, "beta": 125.1}, "sites": [["Ba", "4e", 0.2602, 0.0357, 0.7491], ["Sr", "2a", 0, 0, 0], ["Bi", "2d", 0.5, 0, 0.5], ["O", "4e", 0.1857, 0.0297, 0.2703], ["O", "4e", 0.2756, 0.6972, 0.0408], ["O", "4e", 0.356, 0.2351, 0.05]], "relaxed_in": "r²SCAN", "starting_structure": "a calculated one from the Alexandria database"}, "ground_state": {"method": "r²SCAN", "program": "dft", "energy_above_hull_meV_per_atom": 62, "magnetic_order": "ferromagnetic", "kind_of_order_is_decided_in_this_method": false}, "notes_on_the_results": {"notes": ["With 2% less and more volume (steps of 0.02 in ln V), and the shape and atoms relaxed, in the same magnetic order, the pressure changes by +1.91 and −1.73 GPa, which is a bulk modulus of 90.9 GPa. Each 1% of volume changes a by 0.26%, b by 0.39% and c by 0.31%, and the angles too.", "The integral of the spin density's size, which is 0.12 μB per atom, changes by −0.40% when squeezed and by +0.41% when stretched, so d ln m/d ln V is 0.20. The net moment doesn't change.", "The remaining notes are on the crystal's structure and ground state.", "The magnetic order is undecided, since the lowest states are too close to rank with confidence.", "The crystal's carriers and moments are those of holes in its anions' p bands. A functional without exact exchange spreads such holes too far, and so can a hybrid on the same symmetric structure. A real crystal would probably trap them, on single anions or in bonds between two, and not be a magnetic metal."]}, "run_times": {"this_property": ["r²SCAN relaxation in a fixed cell, 7 runs (20 atoms, 240 k-points, spin-polarised): from 48 s (1 step) to 87 s (4 steps) on 16 vCPUs (AMD EPYC), summing to 8.4 min."]}}